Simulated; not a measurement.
{"formula": "Rh5ZnIn4", "space_group": "P4/mmm", "property": "plasma frequency and Fermi velocity", "method": {"name": "r²SCAN", "program": "The DFT code and BoltzTraP2 26.3.1", "known_error": "In our tests on 28 metals, its plasma frequencies missed the measured ones by 13% in the median and were mostly too high, most of all in the magnets Fe and FeSn, at 1.7 and 2.6 times the measured."}, "notes": ["BoltzTraP2 interpolated the bands from 840 irreducible k-points. The sums over the Fermi surface are at 300 K, without spin–orbit coupling. The plasma frequency is Drude's, unscreened. All electrons are taken to have one mean free path λ, which isn't calculated. Correlations that make electrons heavier are left out."], "structure": {"cell": {"a": 3.168, "c": 15.749}, "sites": [["Rh", "1a", 0, 0, 0], ["Rh", "2g", 0, 0, 0.2048], ["Rh", "2g", 0, 0, 0.4093], ["Zn", "1d", 0.5, 0.5, 0.5], ["In", "2h", 0.5, 0.5, 0.1032], ["In", "2h", 0.5, 0.5, 0.3101]], "relaxed_in": "r²SCAN", "starting_structure": "a calculated one from the Alexandria database"}, "values": {"plasma_frequency_eV": 4.47, "rms_fermi_velocity_1e5_m_per_s": 7.62, "resistivity_times_mean_free_path_1e-16_ohm_m2": 21.2, "lowest_plasma_frequency_eV": 4.04, "highest_plasma_frequency_eV": 4.67, "resistivity_times_mean_free_path_along_best_axis_1e-16_ohm_m2": 19.3, "resistivity_times_mean_free_path_along_worst_axis_1e-16_ohm_m2": 26.3}, "ground_state": {"method": "r²SCAN", "program": "dft", "energy_above_hull_meV_per_atom": 4, "magnetic_order": "none"}, "notes_on_the_results": {"notes": ["The plasma frequency is 4.67 eV in the ab plane and 4.04 along c, with a root mean square of 4.47. On their own k-mesh, these sums have 0.21 states per eV and atom at the Fermi level.", "The resistivity times λ is 19.3 × 10⁻¹⁶ Ω m² in the ab plane and 26.3 along c, with a harmonic mean of 21.2."]}, "run_times": {"this_property": ["r²SCAN single point with band energies (10 atoms, 288 k-points, bands at 63 k-points): 20 s on 4 vCPUs (AMD EPYC).", "r²SCAN single point with band energies, 6 runs (10 atoms, 288 k-points): from 11 s (bands at 144 k-points) to 23 s (bands at 840 k-points) on 16 vCPUs (AMD EPYC), summing to 1.8 min.", "BoltzTraP2, band interpolation and Boltzmann transport, 4 runs (10 atoms, 13 bands): from 14 s (63 irreducible k-points) to 20 s (840 irreducible k-points) on 4 vCPUs (AMD EPYC), summing to 62 s.", "Together these used 33 vCPU-minutes."]}}